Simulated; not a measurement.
{"formula": "Cd2P2Se6", "space_group": "R-3", "property": "orbital make-up of the electronic states", "method": {"name": "r²SCAN+rVV10, with Löwdin's projections of the states", "program": "our DFT code", "known_error": "In our tests on 61 crystals, our DFT code and VASP agreed within 0.05 eV on a centre and 1 point on a share nine times in ten, but another choice of orbitals often changes a share by 10 to 60% of itself, and typically moves a centre by 0.1 eV, or by 0.3 for an early metal's d and 0.7 for a metal's p."}, "notes": ["Our DFT code projects the states on free atoms' orbitals, made orthogonal by Löwdin's method, and our own script averages over energy, so counts and shares are approximate.", "A shell's centre is the mean energy of the middle 80% of its filled states, over all its element's atoms, and its marks are the means around their 10% and 90% points. Its count includes its share of the bonds, so a formally empty shell has one too.", "In our tests against measurement (in arXiv:1505.05245 and arXiv:2007.11150), r²SCAN put the d states of Zn and Cd 1.6 to 3.2 eV too high.", "Energies are from the valence-band top, and states are counted down to −17 eV. A shell may have gaps between its marks, so its centre is a mean and needn't be a level. Weight in a distant band can pull a mark far out, and the centre too.", "The shares of the highest filled and the lowest empty state are means over any states that are degenerate with them. Those within 0.3 eV can differ, since a flatter band nearby can outweigh that state.", "These states are calculated without spin–orbit coupling, which would split Se 4p.", "The remaining notes are on the crystal's structure and ground state.", "The gap in r²SCAN+rVV10 is typically 20 to 30% too narrow, by our tests."], "caution": "Some of these results are doubtful; see the notes after them.", "structure": {"cell": {"a": 6.519, "c": 20.222}, "sites": [["Cd", "6c", 0, 0, 0.1721], ["P", "6c", 0, 0, 0.4441], ["Se", "18f", 0.013, 0.3281, 0.5875]], "relaxed_in": "r²SCAN+rVV10", "starting_structure": "a calculated one from the Materials Project"}, "values": {"filled_shells": {"Cd 4d": {"electrons_per_atom": 10.0, "centre_eV": -8.09, "lower_mark_eV": -8.3, "upper_mark_eV": -7.9}, "P 3p": {"electrons_per_atom": 3.0, "centre_eV": null, "lower_mark_eV": null, "upper_mark_eV": -2.7}, "Se 4p": {"electrons_per_atom": 4.6, "centre_eV": -2.43, "lower_mark_eV": -6.0, "upper_mark_eV": -0.5}}, "shares_within_0.3_eV_of_the_valence_band_top_percent": {"Se 4p": 95, "Cd 4d": 2, "the rest": 2}, "shares_within_0.3_eV_of_the_conduction_band_bottom_percent": {"Se 4p": 27, "P 3p": 8, "the rest": 66}, "shares_of_the_highest_filled_state_percent": {"Se 4p": 97, "Cd 4d": 2, "the rest": 1}, "shares_of_the_lowest_empty_state_percent": {"Se 4p": 21, "P 3p": 8, "the rest": 71}}, "ground_state": {"method": "r²SCAN+rVV10", "program": "our DFT code", "energy_above_hull_meV_per_atom": 0, "magnetic_order": "none"}, "notes_on_the_results": {"notes": ["Part of P 3p lies far down, among the s bands, which pull its lower mark down to −13.2 eV, and can pull its centre too, which comes out at −6.54 eV, so neither is given as a value.", "The rest of the states lies in shells that aren't named, such as most elements' outer s, or in no orbital, as between the atoms. At the conduction-band bottom it is so large that the named shells are a poor description. Most metals' empty p shells aren't projected on, so their neighbours' counts and shares take in part of that weight."]}, "run_times": {"this_property": ["Our DFT code, r²SCAN+rVV10 single point with density of states (10 atoms, 5×5×5 k-mesh, 10×10×10 k-mesh for the density of states): 20 s on 16 vCPUs (AMD EPYC)."]}}